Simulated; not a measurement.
{"formula": "Hf2Te3", "space_group": "P2_1/m", "property": "electric field gradients and quadrupole couplings", "method": {"name": "r²SCAN+rVV10", "program": "dft", "known_error": "In our tests on 74 crystals, 83 quadrupole couplings of various elements lay typically 10% from the measured ones, and within 25% four times in five, though small ones can be far off."}, "notes": ["The gradients are for atoms at rest. Vzz is the tensor's principal value of largest size. A coupling is the size of eQVzz/h, for the isotope's tabulated quadrupole moment Q (Stone, IAEA, INDC(NDS)-0833, 2021). A site's number counts its element's sites in the structure's order.", "Spin–orbit coupling is left out, which can move the gradients at and beside Hf and Te. In our tests it moved some heavy elements' by next to nothing, and Bi's in Bi₂Se₃ by over half."], "caution": "Some of these results are doubtful; see the notes after them.", "structure": {"cell": {"a": 7.24, "b": 3.987, "c": 9.955, "beta": 104.49}, "sites": [["Hf", "2e", 0.1348, 0.25, 0.1583], ["Hf", "2e", 0.2893, 0.25, 0.4944], ["Te", "2e", 0.53, 0.25, 0.3098], ["Te", "2e", 0.744, 0.25, 0.0068], ["Te", "2e", 0.9798, 0.25, 0.6586]], "relaxed_in": "r²SCAN+rVV10", "starting_structure": "a calculated one from the Alexandria database"}, "values": {"sites": {"Hf1": {"Vzz_1e21_V_per_m2": 13.3, "asymmetry": 0.61, "Vzz_axis": "along b", "isotope": "177Hf", "quadrupole_coupling_size_MHz": 1082, "highest_NQR_line_MHz": 223}, "Hf2": {"Vzz_1e21_V_per_m2": -16.5, "asymmetry": 0.04, "Vzz_axis": "at 63° to its shortest bond (to Te)", "isotope": "177Hf", "quadrupole_coupling_size_MHz": 1345, "highest_NQR_line_MHz": 288}, "Te1": {"Vzz_1e21_V_per_m2": -3.63, "asymmetry": 0.97}, "Te2": {"Vzz_1e21_V_per_m2": 4.94, "asymmetry": 0.58}, "Te3": {"Vzz_1e21_V_per_m2": -5.27, "asymmetry": 0.29}}}, "ground_state": {"method": "r²SCAN+rVV10", "program": "dft", "energy_above_hull_meV_per_atom": 9, "magnetic_order": "none"}, "notes_on_the_results": {"notes": ["At Te1, Te2 and Te3, a coarser mesh of k-points may change the gradient by up to a quarter, or by 0.04 × 10²¹ V/m² where it is small.", "Where the asymmetry is near 1, Vzz's sign and axis say little.", "The remaining notes are on the crystal's structure and ground state.", "The ground state's bands, in r²SCAN+rVV10, touch or overlap only slightly, and that functional can close a real gap."]}, "run_times": {"this_property": ["r²SCAN+rVV10 single point with electric field gradients, 2 runs (10 atoms): 19 s (700 k-points) and 58 s (1,344 k-points) on 16 vCPUs (AMD EPYC)."]}}